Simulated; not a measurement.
{"formula": "C8H4N2O2", "space_group": "P2_1/c", "property": "electric field gradients and quadrupole couplings", "method": {"name": "r²SCAN+rVV10", "program": "dft", "known_error": "In our tests on 74 crystals, 83 quadrupole couplings of various elements lay typically 10% from the measured ones, and within 25% four times in five, though small ones can be far off."}, "notes": ["The gradients are for atoms at rest. Vzz is the tensor's principal value of largest size. A coupling is the size of eQVzz/h, for the isotope's tabulated quadrupole moment Q (Stone, IAEA, INDC(NDS)-0833, 2021). A site's number counts its element's sites in the structure's order.", "Our tests had no ²H, and no ¹⁴N in a molecule. Where water or a CH₃, NH₃ or NH₄ group turns, a measured coupling is an average, and can be far smaller.", "The remaining notes are on the crystal's structure and ground state.", "In a crystal of molecules, the gap in r²SCAN+rVV10 was typically 35 to 45% narrower than by G₀W₀ in our tests."], "caution": "Some of these results are doubtful; see the notes after them.", "values": {"sites": {"C1": {"Vzz_1e21_V_per_m2": 1.95, "asymmetry": 0.32}, "C2": {"Vzz_1e21_V_per_m2": -1.92, "asymmetry": 0.28}, "C3": {"Vzz_1e21_V_per_m2": -3.31, "asymmetry": 0.84}, "C4": {"Vzz_1e21_V_per_m2": -3.89, "asymmetry": 0.22}, "H1": {"Vzz_1e21_V_per_m2": 2.85, "asymmetry": 0.06, "isotope": "2H", "quadrupole_coupling_size_MHz": 0.197, "highest_NQR_line_MHz": 0.15}, "H2": {"Vzz_1e21_V_per_m2": 2.71, "asymmetry": 0.09, "isotope": "2H", "quadrupole_coupling_size_MHz": 0.187, "highest_NQR_line_MHz": 0.145}, "O": {"Vzz_1e21_V_per_m2": 13.7, "asymmetry": 0.24, "isotope": "17O", "quadrupole_coupling_size_MHz": 8.47, "highest_NQR_line_MHz": 2.51}, "N": {"Vzz_1e21_V_per_m2": -7.74, "asymmetry": 0.05, "Vzz_axis": "at 48° to its shortest bond (to C)", "isotope": "14N", "quadrupole_coupling_size_MHz": 3.83, "highest_NQR_line_MHz": 2.92}}}, "structure": {"cell": {"a": 7.313, "b": 3.603, "c": 11.964, "beta": 98.4}, "sites": [["C", "4e", 0.0476, 0.1369, 0.392], ["C", "4e", 0.1252, 0.0104, 0.5973], ["C", "4e", 0.1661, 0.1397, 0.4927], ["C", "4e", 0.4001, 0.2171, 0.6231], ["H", "4e", 0.0867, 0.2387, 0.3138], ["H", "4e", 0.4615, 0.6928, 0.3438], ["O", "4e", 0.3435, 0.227, 0.0108], ["N", "4e", 0.2803, 0.0654, 0.678]], "relaxed_in": "r²SCAN+rVV10", "starting_structure": "a measured one from the Crystallography Open Database"}, "ground_state": {"method": "r²SCAN+rVV10", "program": "dft", "energy_above_hull_meV_per_atom": 303, "magnetic_order": "none"}, "notes_on_the_results": {"notes": ["Among the atoms of N, Vzz lies along 2 different directions.", "By Löwdin's projections, N's p orbital along the axis of Vzz holds 1.58 electrons, and the two across it 1.17 each on average. These counts move charge from anions to cations, so they compare only between sites with like neighbours, and to about 0.03 electron. In our tests such counts followed large changes of a gradient, but not always those of about 10%.", "Where the asymmetry is near 1, Vzz's sign and axis say little."]}, "run_times": {"this_property": ["r²SCAN+rVV10 single point with electric field gradients (32 atoms, 120 k-points): 9 s on 16 vCPUs (AMD EPYC).", "r²SCAN+rVV10 single point (32 atoms, 120 k-points): 16 s on 16 vCPUs (AMD EPYC).", "Together these used 6.7 vCPU-minutes."]}}